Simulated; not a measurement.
{"formula": "SrCuAs", "space_group": "P6_3/mmc", "property": "band gap", "method": {"name": "HSE06, without phonons or spin–orbit coupling, but for the values that name the coupling", "program": "dft", "known_error": "In our tests on 80 compounds of Cu or Ag, HSE06 missed the measured gap by 0.35 eV on average, and was usually too narrow."}, "structure": {"cell": {"a": 4.247, "c": 8.565}, "sites": [["Sr", "2a", 0, 0, 0], ["Cu", "2c", "1/3", "2/3", 0.25], ["As", "2d", "1/3", "2/3", 0.75]], "relaxed_in": "r²SCAN", "starting_structure": "a calculated one from the Materials Project"}, "values": {"band_gap_eV": 0.53, "gap_type": "indirect", "valence_top_at": "Γ", "conduction_bottom_at": "M", "least_direct_gap_eV": 0.89, "least_direct_gap_at": "Γ", "band_gap_with_spin_orbit_eV": 0.5}, "ground_state": {"method": "r²SCAN", "program": "dft", "energy_above_hull_meV_per_atom": 0, "band_gap_eV": 0.1, "magnetic_order": "none"}, "notes_on_the_results": {"notes": ["The gap with spin–orbit coupling is HSE06's, less the 0.03 eV that the coupling takes from the gap in r²SCAN on this structure."]}, "run_times": {"this_property": ["HSE06 single point with band energies, 2 runs (6 atoms, 196 k-points): 22 s (bands at 1 k-point) and 41 s (bands at 3 k-points) on 16 vCPUs (AMD EPYC).", "r²SCAN+SOC single point with band energies (6 atoms, 196 k-points, with a search for the band edges): 31 s on 16 vCPUs (AMD EPYC).", "Together these used 25 vCPU-minutes.", "Of these, the runs added for a study of the band edges with spin–orbit coupling used 8.3 vCPU-minutes."]}}